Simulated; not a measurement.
{"formula": "GeSi", "space_group": "F-43m", "property": "point defect", "of": {"defect": "Ga on Si's site"}, "method": {"name": "HSE06 supercell at one k-point, with the atoms relaxed from where r²SCAN left them after a search in PBEsol, and corrected for its size, with r²SCAN's changes of energy in a larger supercell of 128 atoms", "program": "VASP 6.6.1, with our DFT code for the band gap and the permittivities, our DFT code for the step to the valence-band top, and pydefect 0.10.1 for the correction", "known_error": "Only two deep acceptors' levels were checked, which were 0.06 and 0.13 eV deeper than measured; those tests had no larger supercell and no relaxation in the hybrid. This method failed a later check on impurities of many sorts, though it would have passed without the cases in Ge. It missed 11 of 52 measured levels, and we allowed at most a fifth. With each missed one put at a band edge, it was off by 17% of the gap on average, and a guess of mid-gap by 24%. That leaves out 54 more, which it hadn't settled or hadn't been run for. Of the 33 in hosts other than Ge it missed 2, and was off by 9%, against that guess's 24%. Any check of this hybrid's levels against measurement, here or in the notes, used r²SCAN's step from the supercell's highest filled level to the valence-band top. None was repeated with the hybrid's own step, which is used here. That step is calculated in our DFT code, and is taken to be the same in VASP."}, "notes": ["Charges from +1 to −1 were calculated, in a supercell of 54 atoms whose images lie 11.8 Å apart. There, at one mean-value k-point, away from Γ, VASP relaxed eight defect structures with PBEsol, and then, with r²SCAN, the best at each charge that the defect held. A relaxation stops, often at its first step in the second functional, once it is predicted to gain under 4 meV more in the first or 8 meV in the second, and that gain is counted. One that runs out of steps may have up to 50 meV left. The size correction (after Kumagai and Oba) uses a static permittivity of 13.0.", "Only the nearest neighbours are listed, so longer bonds may be left out."], "caution": "Some of these results are doubtful; see the notes after them.", "values": {"host_band_gap_eV": 1.1, "stable_charges": [0, -1], "transition_levels": [{"charges": "0/-1", "above_valence_band_eV": null, "below_conduction_band_eV": null}]}, "structure": {"cell": {"a": 5.545}, "sites": [["Ge", "4a", 0, 0, 0], ["Si", "4c", 0.25, 0.25, 0.25]], "relaxed_in": "r²SCAN", "starting_structure": "a calculated one from the Materials Project"}, "ground_state": {"method": "r²SCAN", "program": "our DFT code", "energy_above_hull_meV_per_atom": 13, "magnetic_order": "none"}, "notes_on_the_results": {"notes": ["VASP then relaxed the perfect cell and two of the defect's structures in HSE06, on the same lattice. The perfect cell's atoms hardly moved. The valence-band top is the perfect cell's highest level, moved by HSE06's own step from its k-point to the true top, and the gap of 1.1 eV is HSE06's by our DFT code. The step from the perfect cell's highest filled level to the valence-band top is 0.26 eV, by two HSE06 runs in our DFT code on r²SCAN's structures: the perfect supercell at its one k-point, and the crystal's own cell on a k-mesh. Having only one k-point shifts that level, usually downwards through the exact exchange, and counting the step from it cancels that error.", "A carrier is widely spread in the hybrid. In so small a cell its exchange with itself and the size correction then make its level too deep, so that isn't settled. In our tests such acceptors came out 0.15 to 0.35 eV deeper than measured.", "With r²SCAN, VASP also relaxed the states that are stable or nearly so in a larger supercell, of 128 atoms whose images lie 15.7 Å apart, and corrected them likewise. That changed their energies by −0.02 eV at −1. HSE06 wasn't run in that cell, and its energies at those charges are given the same changes.", "As the Fermi level rises through the gap, the defect's charge goes from 0 to −1. (0/−1) isn't settled, and came out 0.15 eV above the valence-band top and 0.95 eV below the conduction-band bottom. No positive state was found to be stable in the gap.", "Counting from the valence-band top, the study from r²SCAN's energies, in the same gap, has (0/−1) shallow, about 0.032 eV from the valence-band top by a hydrogen-like model.", "At a charge of −1, it has 4 Ge at 2.40 Å, where Si had 4 Ge at 2.40 Å. At a charge of 0, with one unpaired electron and 30% of the atoms' spin on three Ge and one Ga, it has 4 Ge at 2.40 to 2.44 Å, where Si had 4 Ge at 2.40 Å.", "The defect's own relaxation in HSE06 gained 0.01 eV at 0 and 0.00 eV at −1. At a charge of 0 a carrier has a wide orbital, which in so small a cell gains up to 0.11 eV too much by exchange with itself, so it may be bound that much less.", "Another form of this crystal is 5 meV per atom lower, so this one may be unstable to a distortion that this supercell can't hold.", "The functionals r²SCAN, HSE06 and DD-RSH-CAM agree that this defect can turn negative (an acceptor level), and that it is stable at a charge of 0 and −1. A level counts here however deep it is, and needn't dope the crystal. No level has a value in two of them. These results aren't independent: each hybrid starts from r²SCAN's structures and spins and tries no other charge, and r²SCAN takes HSE06's band edges.", "The remaining notes are on the crystal's structure and ground state.", "At its size, the gap in r²SCAN is typically 20 to 40% too narrow, by our tests, and can be under half the real one."]}, "run_times": {"this_property": ["Our DFT code, r²SCAN single point (2 atoms, 6×6×6 k-mesh): 2 s on 4 vCPUs (AMD EPYC 9R05).", "Our DFT code, HSE06 single point with band energies (2 atoms, 7×7×7 k-mesh, bands at 3 k-points): 6 s on 16 vCPUs (AMD EPYC).", "Our DFT code, r²SCAN single point with band energies (2 atoms, 432 k-points, bands at 4 k-points): 3 s on 4 vCPUs (Intel Xeon 6975P-C).", "Our DFT code, r²SCAN DFPT Γ-point phonons, permittivity and Born charges with their ground state (2 atoms, 7×7×7 k-mesh, 10×10×10 k-mesh for the density and further k-points of its own for the field's response): 12 s on 4 vCPUs (Intel Xeon 6975P-C).", "pydefect, finite-size charge corrections, 9 runs: 2 to 3 s each on 4 vCPUs (AMD EPYC), summing to 20 s.", "Our DFT code, HSE06 single point of the perfect supercell for the step to the valence-band top (54 atoms, 1 k-point): 18 s on 16 vCPUs (Intel Xeon).", "Our DFT code, HSE06 single point with band edges for the step to the valence-band top (2 atoms, 576 k-points): 9 s on 16 vCPUs (Intel Xeon).", "Its runs, timed or not, include those on the perfect crystal, and the semilocal search for the defect's structures."]}}